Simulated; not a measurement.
{"material": "Pnma Co₂Si(100) on I-42d AgGaTe₂(110)", "family": "metals on semiconductors and insulators", "design": {"substrate": "AgGaTe2", "film": "Co2Si", "fit": 1}, "method": "One abrupt interface between two stoichiometric slabs in vacuum, at 0 K, with the film strained to the substrate. Indices are on the axes of each space group's standard setting. Each crystal was relaxed beforehand in r²SCAN+rVV10 in VASP. The learned potential PET-MAD ranked its faces and endings, and with D3 chose the arrangement, and but for magnetic metals and some other magnets set the film's thinning and inner displacements and each slab's far face, which DFT holds as they are. r²SCAN+rVV10 in our DFT code (PAW, 480 eV, dipole correction) relaxed up to 6 Å on each side of the interface, and the same atoms of each slab alone, for up to three pairs of endings. The values are those of the pair with the highest work of separation less the cost of its two cuts, which is the potential's less what the bare slabs gain in DFT. Band edges are those of the unstrained bulk crystals in HSE06, plus any spin–orbit shift from r²SCAN in VASP, lined up by the atoms' potentials in each slab's middle, and followed to the interface along any field there.", "check_against_measurements": {"summary": "The barriers were compared with published measurements on 249 pairs, whatever face was measured and with a pair's two barriers related by its measured gap, and were 0.45 eV off for electrons and 0.53 for holes (root mean square), with the largest misses on wide gaps. Their differences between two substrates under one metal beat predicting none, though for electrons only narrowly without the gaps of over 5 eV, but those between two metals on one substrate didn't: they were 0.44 eV off against 0.38, though 70% of those measured at 0.2 eV or more had the right sign. The works were compared with those of 62 pairs, mostly from liquid drops on ceramics or glass and then raised by 28% (the median by which the solid metals' calculated surface energies exceed their liquids' measured surface tensions), and were 0.76 J/m² too high on average, most of all on nitrides, SiC and diamond, and their differences were worse than predicting none (1.04 against 0.54 J/m²). The dipole is unchecked. Where two metals' barriers were calculated to differ by 0.65 eV or more, the measured difference was typically a third of that, so a ranking of metals is the calculation's, and may not hold in real contacts. The 25 electron barriers that were calculated at 0.6 eV or less, with 1.5 eV or more for holes, were 0.5 eV too low on average. About a fifth of the library was added after this comparison: most of its magnets, ordered alloys and semimetals, every crystal of over 24 atoms, and those with Pr, Nd or a noble gas. Eleven electron barriers with those metals, seven of them Cr's, were then 0.77 eV off, or 0.43 without Cr on BN, which was 2.2 eV too low. Three more were stopped unfinished.", "properties": {"electron barrier": {"bar": "missed, with an error in a change of substrate of 0.63 eV, against a bar of 0.40 and 1.31 for predicting no change", "least_change_taken_as_resolved": "0.65 eV"}, "hole barrier": {"bar": "missed, with an error in a change of substrate of 0.80 eV, against a bar of 0.40 and 1.71 for predicting no change", "least_change_taken_as_resolved": "0.8 eV"}}, "failed": {"a barrier's change between two metals on one substrate": "an error of 0.44 eV, against a bar of 0.40 and 0.38 for predicting no change", "work of separation": "an error in a change of 1.04 J/m², against a bar of 0.45 and 0.54 for predicting no change"}}, "known_limit": "Against measurements of liquid metals on crystals with a gap, this method's works of separation did worse than predicting no change. They are those of ideal, clean faces, and can be many times the measured ones, above all on diamond, SiC and nitrides. Our DFT code often warns that a k-mesh, which is shifted off Γ, lacks the crystal's symmetry. For 107 bulk crystals with that warning, the HSE06 gaps were within 0.1 eV of VASP's. Its effect on the slabs is untested.", "warnings": ["Co₂Si is taken to have no magnetic order, and so has no spin here, whether or not r²SCAN would give it a moment.", "Nothing tests how far the two crystals would react in time, or whether this interface could be grown. Other faces, endings or oxygen contents can give very different values."], "caution": "Some of these results are doubtful; see the notes after them.", "substrate": {"formula": "AgGaTe2", "space_group": "I-42d", "lattice_lengths_A": [6.32, 6.32, 12.068], "face": "(110)", "cells_in_the_ending": 1, "outer_planes_before_relaxing": "AgGaTe₂, AgGaTe₂ at 2.3 Å", "on_the_relaxed_bare_face": "each element's outermost atom lies at a depth of 0.0 Å for Te, 1.2 Å for Ga and 1.2 Å for Ag", "hse06_gap_eV": 1.06, "r2scan_rvv10_gap_without_spin_orbit_coupling_eV": 0.77, "spin_orbit_coupling_included": true, "bare_ionisation_energy_eV": 5.2, "bare_electron_affinity_eV": 4.14}, "film": {"formula": "Co2Si", "space_group": "Pnma", "lattice_lengths_A": [4.798, 3.659, 6.982], "face": "(100)", "cells_in_the_ending": 1, "outer_planes_before_relaxing": "Co, Co at 0.4 Å, CoSi at 1.1 Å, CoSi at 1.7 Å", "on_the_relaxed_bare_face": "each element's outermost atom lies at a depth of 0.0 Å for Co and 0.7 Å for Si", "note": "The lattice lengths are the unstrained crystal's, and the bare levels the strained film's.", "bare_work_function_eV": 4.06}, "fit": "4 cells of Co₂Si(100) on 2 of AgGaTe₂(110), with [010] along [1-11], in 107.9 Å² and 200 atoms; the film is strained by +5.0% and +0.5% in the plane and −1.6% along its normal", "values": {"electron_barrier_eV": 0.4, "hole_barrier_eV": 0.65, "work_of_separation_J_per_m2": 2.24, "shortest_distance_across_A": 2.32, "interface_dipole_eV": -0.48}, "standard_errors": {}, "definitions": {"electron_barrier_eV": "The substrate's conduction edge less the Fermi level.", "hole_barrier_eV": "The Fermi level less the substrate's valence edge.", "work_of_separation_J_per_m2": "The energy to part the interface into two relaxed slabs, with the film still strained.", "shortest_distance_across_A": "The shortest distance between an atom of the substrate and one of the film.", "interface_dipole_eV": "How far joining raises the film's levels against the substrate's, from where a common vacuum level puts them."}, "search": ["the learned potential PET-MAD, with D3's dispersion, relaxed 48 placings of 3 pairs of endings, and has a work of separation of 2.25 J/m² for this one", "AgGaTe₂ ends, before relaxing and in one cell of its face, in AgGaTe₂, AgGaTe₂ at 2.3 Å", "Co₂Si ends, before relaxing and in one cell of its face, in Co, Co at 0.4 Å, CoSi at 1.1 Å, CoSi at 1.7 Å"], "other_endings": ["in the same DFT with Co₂Si ending in Co, CoSi at 0.7 Å, CoSi at 1.3 Å, Co at 2.0 Å, which ranks 0.43 J/m² behind: electron barrier 0.55 eV, hole barrier 0.51 eV, dipole −0.25 eV and work of separation 1.68 J/m², with a bare work function of 4.43 eV for Co₂Si and Co–Ga nearest across (its joined cell's furthest atom, of Ga, moved 1.38 Å; less sure, for a rearranged joined cell)", "in the same DFT with Co₂Si ending in CoSi, CoSi at 0.7 Å, Co at 1.4 Å, Co at 1.8 Å, which ranks 0.81 J/m² behind: electron barrier 0.39 eV, hole barrier 0.67 eV, dipole +0.29 eV and work of separation 1.43 J/m², with a bare work function of 4.81 eV for Co₂Si and Co–Ga nearest across (its joined cell's furthest atom, of Ag, moved 2.12 Å; less sure, for a rearranged joined cell and the start of a reaction or of mixing)"], "bonding": "shortest distance across 2.32 Å (Co–Ga, the film's atom first); contacts within 1.17 times their covalent radii and 0.7 Å of both atoms' shortest: Co–Ga 7.4 per nm² at 2.32–2.55 Å, Co–Te 14.8 per nm² at 2.48–2.91 Å, Si–Ag 0.9 per nm² at 2.49 Å, Co–Ag 8.3 per nm² at 2.53–3.05 Å, Si–Ga 0.9 per nm² at 2.67 Å, Si–Te 0.9 per nm² at 2.70 Å", "structure": {"cell_A": [[7.508, 0.0, 0.0], [3.13, 14.364, 0.0], [0.0, 0.0, 46.08]], "symbols": "Te Ag Ga Te Te Ag Ga Te Te Ag Ga Te Te Ag Ga Te Te Ag Ga Te Te Ag Ga Te Te Ag Ga Te Te Ag Ga Te Te Ag Ga Te Te Ag Ga Te Te Ag Ga Te Te Ag Ga Te Te Ag Ga Te Te Ag Ga Te Te Ag Ga Te Te Ag Ga Te Te Ag Ga Te Te Ag Ga Te Te Ag Ga Te Te Ag Ga Te Co Si Si Co Co Co Co Si Si Co Co Co Co Si Si Co Co Co Co Si Si Co Co Co Co Si Si Co Co Co Co Si Si Co Co Co Co Si Si Co Co Co Co Si Si Co Co Co Co Si Si Co Co Co Co Si Si Co Co Co Co Si Si Co Co Co Co Si Si Co Co Co Co Si Si Co Co Co Co Si Si Co Co Co Co Si Si Co Co Co Co Si Si Co Co Co Co Si Si Co Co Co Co Si Si Co Co Co Co Si Si Co Co Co Co Si Si Co Co Co", "substrate_atoms": 80, "positions_from_the_learned_potential_A": [[6.35, 6.2, 6.68], [3.17, 0.16, 7.9], [6.06, 3.99, 7.83], [3.78, 2.85, 7.29], [7.63, 2.63, 9.4], [3.36, 14.11, 9.23], [2.58, 3.6, 9.49], [2.8, 6.22, 9.6], [3.82, 2.63, 11.62], [6.41, 3.59, 11.7], [3.75, 0.0, 11.7], [6.58, 6.35, 11.78], [2.82, 6.35, 13.86], [2.66, 3.59, 13.94], [7.51, 0.0, 13.94], [7.58, 2.63, 14.02], [6.48, 6.22, 16.09], [3.75, -0.0, 16.17], [6.41, 3.59, 16.17], [3.92, 2.76, 16.25], [7.67, 2.76, 18.33], [0.0, 0.0, 18.41], [2.66, 3.59, 18.41], [2.73, 6.22, 18.48], [3.82, 2.63, 20.56], [6.41, 3.59, 20.64], [3.75, 0.0, 20.64], [6.58, 6.35, 20.72], [2.89, 6.28, 22.75], [2.53, 3.46, 22.88], [7.42, 0.06, 22.82], [7.39, 2.67, 23.08], [6.66, 6.2, 24.97], [1.69, 7.41, 24.93], [6.03, 3.66, 25.18], [3.39, 3.63, 25.66], [6.78, 2.26, 27.34], [4.48, 13.84, 27.22], [3.02, 1.91, 27.73], [2.77, 6.85, 27.58], [4.16, 13.38, 6.68], [8.49, 7.34, 7.9], [3.88, 11.17, 7.83], [9.1, 10.04, 7.29], [5.44, 9.81, 9.4], [5.55, 6.93, 9.23], [7.9, 10.78, 9.49], [8.12, 13.4, 9.6], [9.14, 9.81, 11.62], [4.22, 10.77, 11.7], [9.07, 7.18, 11.7], [4.39, 13.53, 11.78], [8.14, 13.53, 13.86], [7.98, 10.77, 13.94], [5.32, 7.18, 13.94], [5.39, 9.81, 14.02], [4.29, 13.4, 16.09], [1.56, 7.18, 16.17], [4.22, 10.77, 16.17], [9.24, 9.94, 16.25], [5.48, 9.94, 18.33], [5.32, 7.18, 18.41], [7.98, 10.77, 18.41], [8.05, 13.4, 18.48], [9.14, 9.81, 20.56], [4.22, 10.77, 20.64], [9.07, 7.18, 20.64], [4.39, 13.53, 20.72], [8.03, 13.72, 22.96], [8.05, 10.96, 22.85], [5.36, 7.18, 22.87], [5.54, 9.77, 22.83], [4.57, 13.3, 24.63], [3.56, 0.83, 25.12], [4.31, 10.67, 24.92], [9.31, 10.11, 25.25], [5.87, 9.94, 26.99], [6.43, 7.07, 27.55], [2.6, 10.11, 27.82], [8.02, 13.43, 27.23], [6.37, 9.77, 39.4], [6.48, 7.5, 39.33], [4.77, 3.8, 38.9], [4.65, 6.22, 38.75], [4.54, 8.58, 38.28], [6.62, 4.69, 37.94], [6.52, 7.08, 37.14], [6.4, 9.49, 37.15], [4.68, 5.85, 36.57], [4.8, 3.49, 36.54], [4.61, 8.23, 35.89], [6.57, 5.06, 35.52], [6.38, 9.79, 34.89], [6.51, 7.43, 34.77], [4.79, 3.83, 34.27], [4.66, 6.21, 34.17], [4.55, 8.67, 33.53], [6.65, 4.62, 33.16], [6.52, 7.08, 32.52], [6.4, 9.47, 32.41], [4.67, 5.87, 31.88], [4.81, 3.5, 31.8], [4.65, 8.2, 31.15], [6.57, 5.09, 30.77], [6.39, 9.76, 30.14], [6.51, 7.4, 30.01], [4.8, 3.83, 29.53], [4.62, 6.21, 29.44], [4.44, 8.79, 28.76], [6.69, 4.5, 28.47], [2.62, 9.77, 39.4], [2.73, 7.5, 39.33], [1.02, 3.8, 38.9], [8.41, 6.22, 38.75], [8.3, 8.58, 38.28], [2.87, 4.69, 37.94], [2.77, 7.08, 37.14], [2.64, 9.49, 37.15], [8.43, 5.85, 36.57], [1.04, 3.49, 36.54], [8.37, 8.23, 35.89], [2.81, 5.06, 35.52], [2.63, 9.79, 34.89], [2.75, 7.43, 34.77], [1.03, 3.83, 34.27], [8.42, 6.21, 34.17], [8.27, 8.67, 33.54], [2.9, 4.61, 33.15], [2.77, 7.07, 32.53], [2.65, 9.45, 32.49], [8.44, 5.86, 31.89], [1.06, 3.49, 31.81], [8.33, 8.2, 31.18], [2.82, 5.04, 30.75], [2.65, 9.78, 30.27], [2.74, 7.44, 30.22], [1.09, 3.83, 29.55], [8.44, 6.2, 29.43], [8.44, 8.64, 28.86], [2.95, 4.44, 28.34], [2.93, 2.59, 39.4], [3.04, 0.31, 39.33], [4.46, 10.98, 38.9], [4.34, 13.4, 38.75], [1.1, 1.4, 38.28], [6.31, 11.87, 37.94], [6.21, 14.27, 37.14], [2.95, 2.31, 37.15], [4.37, 13.04, 36.57], [4.48, 10.67, 36.54], [1.17, 1.05, 35.89], [6.26, 12.24, 35.52], [2.94, 2.61, 34.89], [3.06, 0.24, 34.77], [4.47, 11.01, 34.27], [4.35, 13.39, 34.17], [1.1, 1.51, 33.54], [6.34, 11.78, 33.19], [6.22, 14.27, 32.53], [2.97, 2.28, 32.42], [4.37, 13.02, 31.97], [4.49, 10.66, 31.82], [1.2, 1.02, 31.21], [6.25, 12.22, 30.86], [2.99, 2.55, 30.14], [3.07, 0.24, 30.01], [4.47, 11.06, 29.53], [4.37, 13.36, 29.68], [1.06, 1.48, 28.89], [6.43, 11.85, 28.52], [6.69, 2.59, 39.4], [6.79, 0.31, 39.33], [8.22, 10.98, 38.9], [8.09, 13.4, 38.75], [4.85, 1.4, 38.28], [10.06, 11.87, 37.94], [9.96, 14.27, 37.14], [6.71, 2.31, 37.15], [8.12, 13.04, 36.57], [8.24, 10.67, 36.54], [4.93, 1.05, 35.89], [10.01, 12.24, 35.52], [6.7, 2.61, 34.89], [6.82, 0.24, 34.77], [8.23, 11.01, 34.27], [8.1, 13.39, 34.17], [4.85, 1.5, 33.54], [2.58, 11.79, 33.19], [9.97, 14.28, 32.53], [6.71, 2.29, 32.44], [8.12, 13.01, 31.99], [8.25, 10.66, 31.83], [4.93, 1.01, 31.19], [10.01, 12.23, 30.86], [6.7, 2.58, 30.2], [6.85, 0.21, 30.05], [8.28, 10.95, 29.55], [8.07, 13.32, 29.71], [5.01, 1.26, 28.8], [10.0, 12.38, 28.53]], "relaxed_positions_A": [[6.35, 6.2, 6.68], [3.17, 0.16, 7.9], [6.06, 3.99, 7.83], [3.78, 2.85, 7.29], [7.63, 2.63, 9.4], [3.36, 14.11, 9.23], [2.58, 3.6, 9.49], [2.8, 6.22, 9.6], [3.82, 2.63, 11.62], [6.41, 3.59, 11.7], [3.75, 0.0, 11.7], [6.58, 6.35, 11.78], [2.82, 6.35, 13.86], [2.66, 3.59, 13.94], [7.51, 0.0, 13.94], [7.58, 2.63, 14.02], [6.48, 6.22, 16.09], [3.75, 0.0, 16.17], [6.41, 3.59, 16.17], [3.92, 2.76, 16.25], [7.67, 2.76, 18.33], [0.0, 0.0, 18.41], [2.66, 3.59, 18.41], [2.73, 6.22, 18.48], [3.82, 2.63, 20.56], [6.41, 3.59, 20.64], [3.75, 0.0, 20.64], [6.58, 6.35, 20.72], [2.92, 6.24, 22.7], [2.52, 3.42, 22.87], [7.43, 0.05, 22.82], [7.39, 2.66, 23.07], [6.71, 6.19, 24.97], [1.76, 7.38, 24.88], [6.04, 3.64, 25.22], [3.4, 3.66, 25.61], [6.76, 2.24, 27.37], [4.5, 13.86, 27.23], [3.01, 1.99, 27.73], [2.76, 6.85, 27.57], [4.16, 13.38, 6.68], [8.49, 7.34, 7.9], [3.88, 11.17, 7.83], [9.1, 10.04, 7.29], [5.44, 9.81, 9.4], [5.55, 6.93, 9.23], [7.9, 10.78, 9.49], [8.12, 13.4, 9.6], [9.14, 9.81, 11.62], [4.22, 10.77, 11.7], [9.07, 7.18, 11.7], [4.39, 13.53, 11.78], [8.14, 13.53, 13.86], [7.98, 10.77, 13.94], [5.32, 7.18, 13.94], [5.39, 9.81, 14.02], [4.29, 13.4, 16.09], [1.56, 7.18, 16.17], [4.22, 10.77, 16.17], [9.24, 9.94, 16.25], [5.48, 9.94, 18.33], [5.32, 7.18, 18.41], [7.98, 10.77, 18.41], [8.05, 13.4, 18.48], [9.14, 9.81, 20.56], [4.22, 10.77, 20.64], [9.07, 7.18, 20.64], [4.39, 13.53, 20.72], [8.03, 13.74, 22.96], [8.05, 10.98, 22.83], [5.38, 7.18, 22.88], [5.55, 9.76, 22.82], [4.56, 13.28, 24.64], [3.49, 0.84, 25.15], [4.34, 10.64, 24.95], [9.33, 10.08, 25.18], [5.87, 9.9, 27.05], [6.4, 7.01, 27.54], [2.55, 10.11, 27.8], [8.07, 13.36, 27.23], [6.37, 9.76, 39.41], [6.48, 7.49, 39.33], [4.77, 3.79, 38.91], [4.65, 6.21, 38.76], [4.54, 8.57, 38.29], [6.62, 4.68, 37.94], [6.52, 7.07, 37.15], [6.39, 9.48, 37.16], [4.67, 5.84, 36.57], [4.79, 3.48, 36.55], [4.61, 8.22, 35.9], [6.56, 5.05, 35.53], [6.38, 9.78, 34.9], [6.5, 7.42, 34.78], [4.78, 3.82, 34.28], [4.66, 6.2, 34.18], [4.54, 8.66, 33.54], [6.66, 4.61, 33.15], [6.53, 7.08, 32.53], [6.39, 9.45, 32.4], [4.68, 5.87, 31.88], [4.82, 3.5, 31.81], [4.65, 8.18, 31.16], [6.57, 5.09, 30.77], [6.35, 9.76, 30.15], [6.51, 7.41, 30.0], [4.79, 3.83, 29.52], [4.62, 6.19, 29.46], [4.37, 8.78, 28.78], [6.68, 4.49, 28.48], [2.61, 9.76, 39.41], [2.72, 7.49, 39.33], [1.02, 3.79, 38.91], [8.4, 6.21, 38.76], [8.29, 8.57, 38.29], [2.86, 4.68, 37.94], [2.76, 7.07, 37.15], [2.64, 9.48, 37.16], [8.43, 5.84, 36.57], [1.04, 3.48, 36.55], [8.36, 8.22, 35.9], [2.81, 5.05, 35.53], [2.62, 9.78, 34.9], [2.75, 7.42, 34.78], [1.03, 3.82, 34.28], [8.41, 6.2, 34.18], [8.27, 8.67, 33.55], [2.9, 4.61, 33.15], [2.78, 7.06, 32.53], [2.64, 9.43, 32.48], [8.44, 5.86, 31.89], [1.06, 3.49, 31.82], [8.34, 8.2, 31.2], [2.82, 5.04, 30.75], [2.62, 9.82, 30.29], [2.74, 7.45, 30.21], [1.07, 3.84, 29.56], [8.45, 6.18, 29.44], [8.43, 8.66, 28.86], [2.94, 4.46, 28.36], [2.93, 2.58, 39.41], [3.03, 0.3, 39.33], [4.46, 10.97, 38.91], [4.34, 13.39, 38.76], [1.09, 1.39, 38.29], [6.3, 11.86, 37.94], [6.2, 14.26, 37.15], [2.95, 2.3, 37.16], [4.36, 13.03, 36.57], [4.48, 10.66, 36.55], [1.17, 1.04, 35.9], [6.25, 12.23, 35.53], [2.94, 2.6, 34.9], [3.06, 0.23, 34.78], [4.47, 11.0, 34.28], [4.34, 13.38, 34.18], [1.09, 1.5, 33.55], [6.34, 11.77, 33.18], [6.22, 14.27, 32.54], [2.97, 2.27, 32.41], [4.37, 13.03, 31.98], [4.48, 10.67, 31.83], [1.2, 1.02, 31.22], [6.24, 12.21, 30.86], [3.0, 2.55, 30.16], [3.05, 0.23, 29.96], [4.44, 11.07, 29.53], [4.35, 13.36, 29.7], [1.06, 1.52, 28.91], [6.41, 11.87, 28.54], [6.68, 2.58, 39.41], [6.79, 0.3, 39.33], [8.21, 10.97, 38.91], [8.09, 13.39, 38.76], [4.85, 1.39, 38.29], [10.06, 11.86, 37.94], [9.96, 14.26, 37.15], [6.7, 2.3, 37.16], [8.12, 13.03, 36.57], [8.23, 10.66, 36.55], [4.92, 1.04, 35.9], [10.01, 12.23, 35.53], [6.69, 2.6, 34.9], [6.81, 0.23, 34.78], [8.22, 11.0, 34.28], [8.1, 13.38, 34.18], [4.84, 1.5, 33.54], [2.59, 11.78, 33.18], [9.97, 14.27, 32.53], [6.71, 2.27, 32.43], [8.12, 13.01, 31.99], [8.25, 10.66, 31.84], [4.92, 1.0, 31.19], [10.0, 12.22, 30.87], [6.69, 2.58, 30.2], [6.85, 0.23, 30.02], [8.23, 10.95, 29.55], [8.09, 13.33, 29.71], [4.97, 1.27, 28.81], [10.01, 12.35, 28.55]], "largest_force_eV_per_A": 0.026}, "notes_on_the_results": {"warnings": ["The joined cell has rearranged, moving an atom of Ga in AgGaTe₂ by 2.2 Å, and another search could end elsewhere.", "The crystals have begun to react or mix, and the values include that. These atoms have lost at least half of their shortest bonds to their own crystal, and are bonded to the other: 1 Te of AgGaTe₂ (from Ga to Co), 1 Ga of AgGaTe₂ (from Te to Co) and 1 Te of AgGaTe₂ (from Ag to Co).", "Co₂Si relaxed to a volume 6% under that of the measured structure from which it started."]}, "run_times": ["structure search with the learned potential PET-MAD and D3 (200 atoms): 568 s on 16 vCPUs (AMD EPYC).", "r²SCAN+rVV10 potentials and edges of a bulk crystal in our DFT code (8 atoms): 8 s on 16 vCPUs (AMD EPYC).", "HSE06 band edges of a bulk crystal in our DFT code (8 atoms): 13 s on 16 vCPUs (AMD EPYC).", "r²SCAN+rVV10 relaxation of a slab in our DFT code, 7 runs (80 to 200 atoms): 134 to 987 s each on 16 vCPUs (AMD EPYC, Intel Xeon).", "r²SCAN+rVV10 single point of a slab in our DFT code, 7 runs (80 to 200 atoms): 100 to 598 s each on 16 vCPUs (AMD EPYC, Intel Xeon)."]}